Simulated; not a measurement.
{"formula": "Ba4SrTe5", "space_group": "I4/mmm", "property": "band gap", "method": {"name": "HSE06, without phonons or spin–orbit coupling, but for the values that name the coupling", "program": "dft", "known_error": "In our tests on 150 semiconductors to which it gave 1 to 4 eV, HSE06 missed the measured gap by 0.3 eV on average, and was up to about 1 eV too narrow in ionic ones."}, "notes": ["HSE06's band edges were sought on its k-mesh, at points where the ground state's bands lie at or near their edges, and where its own levels pointed to a narrower gap. So a place that symmetry doesn't fix is usually taken from those bands, and is only rough.", "The change that spin–orbit coupling makes to the gap is from HSE06 made self-consistent with it.", "In our tests on 16 gaps under 4 eV, HSE06 with the coupling was 0.2 eV narrower than measured on average, and it can be 1 eV narrower in an ionic crystal.", "Coordinates of k are in the reciprocal axes of the conventional cell."], "values": {"band_gap_eV": 2.29, "gap_type": "indirect", "valence_top_at": "Γ", "conduction_bottom_at": "zone-boundary point k = (0, 0, 1)", "least_direct_gap_eV": 2.33, "least_direct_gap_at": "near k = (0, 0, 0.33)", "band_gap_with_spin_orbit_eV": 1.99, "least_direct_gap_with_spin_orbit_eV": 2.03}, "structure": {"cell": {"a": 4.92, "c": 34.728}, "sites": [["Ba", "4e", 0, 0, 0.199], ["Ba", "4e", 0, 0, 0.4013], ["Sr", "2a", 0, 0, 0], ["Te", "2b", 0, 0, 0.5], ["Te", "4e", 0, 0, 0.0973], ["Te", "4e", 0, 0, 0.3001]], "relaxed_in": "r²SCAN+rVV10", "starting_structure": "a calculated one from the Alexandria database"}, "ground_state": {"method": "r²SCAN+rVV10", "program": "dft", "energy_above_hull_meV_per_atom": 11, "band_gap_eV": 1.9, "band_gap_with_spin_orbit_eV": 1.64, "magnetic_order": "none"}, "notes_on_the_results": {"notes": ["At their nearest, the two edges' k-points lie 0.18 Å⁻¹ apart.", "The remaining notes are on the crystal's structure and ground state.", "Another structure of this formula, one built by analogy with a form of Ba₄CaTe₅, in space group R-3m, lies 6 meV per atom below the crystal."]}, "run_times": {"this_property": ["HSE06 single point with band energies, 2 runs (10 atoms, 25 k-points): 15 s (bands at 2 k-points) and 16 s (bands at 4 k-points) on 16 vCPUs (AMD EPYC).", "HSE06+SOC single point with band energies (10 atoms, 25 k-points, bands at 2 k-points): 75 s on 32 vCPUs (AMD EPYC).", "Together these used 48 vCPU-minutes."]}}